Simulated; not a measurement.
{"subject": "A step of wet etching: the Mo–O bond of MoO₂(OH)–OMoO₂OH, attacked in water by H₃PO₄, with 6 further water molecules", "context": "The cluster is a free molecule that stands for one site of MoO₃, as on the metal in an oxidising bath, with no lattice to hold it. A metal starts with at most four neighbours here, fewer than it has in many solids, and so may react far more easily than its film. Its levels include its uptake of water, which is taken to be fast, so they aren't like for like with a nonmetal's. It can take up only the case's own few waters, which it shares with any second metal, so it may still have too few. The etchant is met in hot phosphoric acid. Clusters and etchants are crossed systematically, so this needn't be a workable etch, and one step's rate isn't a film's etch rate.", "cluster_smiles": "[O]=[Mo](=[O])([OH])[O:2][Mo:1](=[O])(=[O])[OH]", "etchant_smiles": "[OH:3]P(O)(O)=O", "numbered_atoms": "1 is the centre, 2 leaves it, and 3 or an atom like it attacks. Protons on N, O, S and halogens are free to move, so the names are of the starting forms.", "total_charge": 0, "method": {"search": "A learned potential (OrbMol-v2), with a correction for the solvent that we fitted to DFT, searched at random for the complexes, intermediates and saddles, with protons passing directly or by way of the other molecules. It kept only paths on which the named etchant breaks the named bond, though a water may bind the centre too, and which leave the cluster's other bonds whole. So an attack by another of the molecules, on another bond or on a capping group may be faster. It also left out structures with a further bridge to a metal, which can be much lower. Most of that search ran on a quicker network that we taught to copy the potential, which then refined the lowest. A second search tried more of the waters on each metal, and other ways of sharing them and their protons, at the minima and saddles of the likelier paths, and a third did so again at those that then seemed to decide the barrier. DFT converged those that seemed clearly lower, and ωB97M-V chose among them. B3LYP-D4 binds each of a metal's ligands about 10 kJ/mol more weakly than ωB97M-V. That, and its liking for H₃O⁺, were then allowed for in choosing those forms, the paths and the side wells. All structures are closed shells, so no path by way of radicals, or of the solid's own electrons and holes, was searched.", "structures_and_vibrations": "B3LYP-D4 in PySCF, in a C-PCM continuum of water with SMD's radii (but at least 2 Å for metals), then converged the lowest candidates, followed each saddle downhill to both its ends by relaxations in short steps, and gave the vibrations, by differences of its forces. Its basis is def2-SVP on H to F, and def2-TZVP on heavier atoms without the main groups' f functions, with diffuse functions on N, chalcogens and halogens. Every structure, vibration and energy here is from DFT or beyond. ", "energies": "Final energies are single points by PySCF, in the def2-TZVPD basis with density fitting, in SMD's continuum of water at 25 °C, with SMD18's radii for Br and I and at least 2 Å for each metal. Elements past Kr have def2's scalar-relativistic core potentials, and there is no other relativity, no spin–orbit coupling and no counterpoise correction. The second continuum is C-PCM, with 1.2 times the van der Waals radii (1.32 Å for H, and at least 2.4 Å for metals) and no surface tensions. The values in a vacuum are on the same structures. There most ions with two or more negative charges don't bind their last electrons, which only the basis holds in. CCSD(T) is a composite estimate of its basis limit in a vacuum, with ωB97M-V's solvation energy added: Hartree–Fock in quadruple zeta, MP2's correlation extrapolated from triple and quadruple zeta (both by PySCF), and Psi4's DLPNO-CCSD(T) less its local MP2 in triple zeta, with its normal cut-offs, but for a tight one on pairs and looser ones on triples. The bases are jun-cc-pV(n+d)Z for H, B to F and Al to Cl, cc-pwCVnZ for the d block, and aug-cc-pwCVnZ less its highest diffuse shell for the heavier p block, with core potentials from Cu on. The d block's outer cores and the heavier p block's d shells are correlated, and other cores are frozen. On 14 small reactions of ours, the local approximation was 0.014 eV (0.6% of their mean size) from canonical CCSD(T) on average, and at most 0.04 eV (3%), and bound every complex a little too weakly.", "charges_and_bond_orders": "Charges, Wiberg's bond orders (both in intrinsic atomic orbitals) and frontier levels are ωB97M-V's in SMD. Atoms are numbered by their lines in that point's own structure, and angles are in degrees.", "free_energies": "A free energy adds to each method's energy the zero-point and thermal terms of a rigid rotor and harmonic oscillator, with Grimme's free-rotor entropy for soft modes, at 1 mol/L. Each state is the lowest arrangement that was found for it, with no symmetry number or entropy of conformers, so values are for one bond. Changes of conformer and of hydrogen bonds, the moves of protons away from an intermediate's centre or within the reactants' and products' complexes, and a metal's uptake of water are all taken to be fast.", "barriers_and_rates": "The barrier is the largest rise in free energy along the path, from the separate reactants, their complex, or any intermediate that is reached before that rise's top. B3LYP-D4, with estimated thermal terms, judges which minima off the path are so reached. But where such a minimum seemed deep enough to raise the barrier, and its way in lay within about 30 kJ/mol of that top, ωB97M-V at 25 °C settles it for all methods. Every method's barrier is along the path that is lowest by ωB97M-V, which needn't be its own lowest. Rates are Eyring's, with no tunnelling or recrossing. The continuum is that of pure water at 25 °C at every temperature, which is a rough stand-in for a hot or concentrated bath, and its own entropy is counted in the energy. Bringing molecules together costs a gas's entropy here, so a barrier from the separate reactants probably grows too fast with temperature, by roughly 15 kJ/mol in 100 K, and these rates give no reliable activation energy."}, "known_errors": "These calculations missed their check against measurements, in every method. On 31 measured rates of molecules in water, ωB97M-V's barriers are 13 kJ/mol (17%) off on average, which is over a hundredfold in rate. It orders 49 of 53 clearly different pairs of molecules' rates rightly, but its differences are about as far off as the measured ones are large. Against 19 etch rates of Si, Ge and their compounds, each taken as one site's barrier, it's 27 kJ/mol (30%) off, and orders only 16 of 21 clear pairs rightly, so it doesn't predict selectivities. Its 22 activation energies are 30 kJ/mol (51%) too low on average. No molecule tested an oxidation, fluoride's attack on Si, or any bond of Si or Ge but Si–O, and nothing tested HfO₂, ZrO₂, a low-k film or any III–V compound but AlN. For metals, ωB97M-V's barriers are 15 kJ/mol (29%) too low on average for eight exchanges on dissolved Al and Ga. Against nine etch rates of metals' oxides they are 44 (54%) too low, and order only 8 of 14 clear pairs rightly. In our own tests, three new searches in place of the one, with an earlier and less thorough way of following them up, moved 102 barriers by 4 kJ/mol (6%) on average, 13 of them by over 10, and by at most 26. Converging and vibrating the structures again in a triple-zeta basis on every atom moved 21 smaller cases' barriers by 1.2 kJ/mol (1.4%) on average, and by at most 4. The forces leave out the grid's response. Adding it, on a finer grid, moved 34 structures' free energies by 0.3 kJ/mol on average (0.4% of a typical barrier), and by at most 3.", "separate_reactants": {"about": "The zero of every level is the cluster alone at 1 mol/L, and the etchant together with its waters at 1 mol/L, each in the continuum. Its metal has taken up no more water there, so the other levels include any that it then binds.", "cluster": {"centre": "Mo6", "centre's_charge": 1.97, "centre's_neighbours": [{"atoms": "Mo6–O5", "group": "O(Mo), which leaves", "length_ang": 1.88, "bond_order": 0.76, "charge": -0.8, "hydrogen_bonds_accepted": 0}, {"atoms": "Mo6–O7", "group": "O", "length_ang": 1.697, "bond_order": 1.72, "charge": -0.62, "hydrogen_bonds_accepted": 0, "angle_from_the_leaving_atom": 110}, {"atoms": "Mo6–O8", "group": "O", "length_ang": 1.695, "bond_order": 1.73, "charge": -0.61, "hydrogen_bonds_accepted": 0, "angle_from_the_leaving_atom": 108}, {"atoms": "Mo6–O9", "group": "OH", "length_ang": 1.867, "bond_order": 0.87, "charge": -0.77, "hydrogen_bonds_accepted": 0, "angle_from_the_leaving_atom": 111}], "highest_filled_eV": -11.493, "lowest_empty_eV": -0.696, "imaginary_modes_counted_as_real_per_cm": ["28i"]}, "etchant_with_its_waters": {"molecules": "H₃PO₄ + 6 H₂O", "highest_filled_eV": -11.023}}, "mechanism": "binding first: the metal takes a new group, beside its waters or in place of one, and the bond breaks afterwards", "lowest_path_found": [{"point": "the reactants' complex", "molecules": "Mo₂O₇²⁻ + H₃PO₄ + 2 H₃O⁺ + 4 H₂O", "free_energy_at_25_C_kJ_per_mol": {"ωB97M-V": 10.2, "PBE0-D3(BJ)": -19.7, "r²SCAN-D4": -21.5, "LC-ωPBE-D3(BJ)": 0.5, "ωB97M-V in C-PCM": 19.9}, "energy_without_thermal_terms_by_ωB97M-V_kJ_per_mol": -75.5, "centre": "Mo6", "centre's_charge": 1.91, "centre's_neighbours": [{"atoms": "Mo6–O5", "group": "O(Mo), which leaves", "length_ang": 1.894, "bond_order": 0.72, "charge": -0.83, "hydrogen_bonds_accepted": 0}, {"atoms": "Mo6–O7", "group": "O", "length_ang": 1.734, "bond_order": 1.48, "charge": -0.73, "hydrogen_bonds_accepted": 1, "angle_from_the_leaving_atom": 110}, {"atoms": "Mo6–O8", "group": "O", "length_ang": 1.764, "bond_order": 1.29, "charge": -0.77, "hydrogen_bonds_accepted": 2, "angle_from_the_leaving_atom": 111}, {"atoms": "Mo6–O9", "group": "O", "length_ang": 1.72, "bond_order": 1.59, "charge": -0.72, "hydrogen_bonds_accepted": 0, "angle_from_the_leaving_atom": 109}]}, {"point": "held point 1", "what": "No clearly lower saddle was found for this part, in which Mo6–O12 forms. So B3LYP-D4 held that bond at a series of lengths, and relaxed each structure from its neighbour, starting from an arrangement that the learned potential had searched for. All of that scan lies under a minimum with the bond whole, in another arrangement, so this is that minimum, with the bond held. Any barrier between the two arrangements isn't counted.", "scan's_lengths_ang": [2.48, 2.52, 2.68, 2.84, 3.0, 3.16, 3.31, 3.48, 3.64], "scan's_B3LYP-D4_energies_above_a_minimum_with_the_bond_whole_kJ_per_mol": [-26.0, -26.6, -26.8, -25.9, -24.4, -23.0, -21.0, -18.5, -19.8], "free_energy_at_25_C_kJ_per_mol": {"ωB97M-V": 7.1, "PBE0-D3(BJ)": 5.4, "r²SCAN-D4": -5.5, "LC-ωPBE-D3(BJ)": 2.2, "ωB97M-V in C-PCM": -3.6}, "energy_without_thermal_terms_by_ωB97M-V_kJ_per_mol": -70.7, "note": "By ωB97M-V, with the thermal terms, it lies under a neighbouring minimum, and so is no barrier from that side.", "centre": "Mo6", "centre's_charge": 1.87, "centre's_neighbours": [{"atoms": "Mo6–O5", "group": "O(Mo), which leaves", "length_ang": 1.972, "bond_order": 0.55, "charge": -0.8, "hydrogen_bonds_accepted": 0}, {"atoms": "Mo6–O7", "group": "O", "length_ang": 1.703, "bond_order": 1.74, "charge": -0.6, "hydrogen_bonds_accepted": 0, "angle_from_the_leaving_atom": 98}, {"atoms": "Mo6–O8", "group": "O", "length_ang": 1.7, "bond_order": 1.75, "charge": -0.6, "hydrogen_bonds_accepted": 0, "angle_from_the_leaving_atom": 100}, {"atoms": "Mo6–O9", "group": "OH", "length_ang": 1.876, "bond_order": 0.87, "charge": -0.8, "hydrogen_bonds_accepted": 0, "angle_from_the_leaving_atom": 145}, {"atoms": "Mo6–O12", "group": "OH(P)", "length_ang": 2.472, "bond_order": 0.12, "charge": -0.86, "hydrogen_bonds_accepted": 0, "angle_from_the_leaving_atom": 75}, {"atoms": "Mo6–O16", "group": "OH₂", "length_ang": 2.407, "bond_order": 0.16, "charge": -0.71, "hydrogen_bonds_accepted": 1, "angle_from_the_leaving_atom": 75}]}, {"point": "intermediate 1", "what": "an intermediate with the bond whole, and a new group other than water on the metal", "molecules": "Mo₂H₇PO₁₂ + 5 H₂O", "free_energy_at_25_C_kJ_per_mol": {"ωB97M-V": 8.2, "PBE0-D3(BJ)": 6.6, "r²SCAN-D4": -4.3, "LC-ωPBE-D3(BJ)": 3.3, "ωB97M-V in C-PCM": -2.4}, "energy_without_thermal_terms_by_ωB97M-V_kJ_per_mol": -70.7, "centre": "Mo6", "centre's_charge": 1.87, "centre's_neighbours": [{"atoms": "Mo6–O5", "group": "O(Mo), which leaves", "length_ang": 1.972, "bond_order": 0.55, "charge": -0.8, "hydrogen_bonds_accepted": 0}, {"atoms": "Mo6–O7", "group": "O", "length_ang": 1.703, "bond_order": 1.74, "charge": -0.6, "hydrogen_bonds_accepted": 0, "angle_from_the_leaving_atom": 98}, {"atoms": "Mo6–O8", "group": "O", "length_ang": 1.7, "bond_order": 1.75, "charge": -0.6, "hydrogen_bonds_accepted": 0, "angle_from_the_leaving_atom": 100}, {"atoms": "Mo6–O9", "group": "OH", "length_ang": 1.876, "bond_order": 0.87, "charge": -0.8, "hydrogen_bonds_accepted": 0, "angle_from_the_leaving_atom": 145}, {"atoms": "Mo6–O12", "group": "OH(P)", "length_ang": 2.472, "bond_order": 0.12, "charge": -0.86, "hydrogen_bonds_accepted": 0, "angle_from_the_leaving_atom": 75}, {"atoms": "Mo6–O16", "group": "OH₂", "length_ang": 2.407, "bond_order": 0.16, "charge": -0.71, "hydrogen_bonds_accepted": 1, "angle_from_the_leaving_atom": 75}]}, {"point": "saddle 1", "what": "Between the two ends of its descents, H24 moves from O12 to O18.", "unstable_mode_per_cm": "83i", "that_mode_mostly_changes": ["O18–H24", "O12–H24"], "free_energy_at_25_C_kJ_per_mol": {"ωB97M-V": 7.9, "PBE0-D3(BJ)": 17.1, "r²SCAN-D4": -1.9, "LC-ωPBE-D3(BJ)": 5.7, "ωB97M-V in C-PCM": -5.9}, "energy_without_thermal_terms_by_ωB97M-V_kJ_per_mol": -79.2, "note": "By ωB97M-V, with the thermal terms, it lies under a neighbouring minimum, and so is no barrier from that side.", "centre": "Mo6", "centre's_charge": 1.88, "centre's_neighbours": [{"atoms": "Mo6–O5", "group": "O(Mo), which leaves", "length_ang": 1.942, "bond_order": 0.64, "charge": -0.8, "hydrogen_bonds_accepted": 0}, {"atoms": "Mo6–O7", "group": "O", "length_ang": 1.708, "bond_order": 1.68, "charge": -0.61, "hydrogen_bonds_accepted": 1, "angle_from_the_leaving_atom": 99}, {"atoms": "Mo6–O8", "group": "O", "length_ang": 1.701, "bond_order": 1.74, "charge": -0.6, "hydrogen_bonds_accepted": 0, "angle_from_the_leaving_atom": 102}, {"atoms": "Mo6–O9", "group": "OH", "length_ang": 1.882, "bond_order": 0.85, "charge": -0.8, "hydrogen_bonds_accepted": 0, "angle_from_the_leaving_atom": 143}, {"atoms": "Mo6–O12", "group": "OH(P)", "length_ang": 2.574, "bond_order": 0.11, "charge": -0.9, "hydrogen_bonds_accepted": 0, "angle_from_the_leaving_atom": 73}, {"atoms": "Mo6–O16", "group": "OH₂", "length_ang": 2.406, "bond_order": 0.15, "charge": -0.7, "hydrogen_bonds_accepted": 1, "angle_from_the_leaving_atom": 76}], "other_changing_bonds": [{"atoms": "O12–H24", "length_ang": 1.111, "bond_order": 0.52}, {"atoms": "O18–H24", "length_ang": 1.33, "bond_order": 0.31}]}, {"point": "intermediate 2", "what": "an intermediate with the bond whole, and a new group other than water on the metal", "molecules": "Mo₂H₁₁PO₁₄ + 3 H₂O", "free_energy_at_25_C_kJ_per_mol": {"ωB97M-V": -15.6, "PBE0-D3(BJ)": 7.3, "r²SCAN-D4": -14.5, "LC-ωPBE-D3(BJ)": -12.9, "ωB97M-V in C-PCM": -45.9}, "energy_without_thermal_terms_by_ωB97M-V_kJ_per_mol": -109.8, "centre": "Mo6", "centre's_charge": 1.86, "centre's_neighbours": [{"atoms": "Mo6–O5", "group": "O(Mo), which leaves", "length_ang": 1.842, "bond_order": 0.91, "charge": -0.77, "hydrogen_bonds_accepted": 0}, {"atoms": "Mo6–O7", "group": "O", "length_ang": 1.702, "bond_order": 1.75, "charge": -0.59, "hydrogen_bonds_accepted": 0, "angle_from_the_leaving_atom": 104}, {"atoms": "Mo6–O8", "group": "O", "length_ang": 1.714, "bond_order": 1.69, "charge": -0.64, "hydrogen_bonds_accepted": 0, "angle_from_the_leaving_atom": 102}, {"atoms": "Mo6–O9", "group": "OH₂", "length_ang": 2.184, "bond_order": 0.32, "charge": -0.72, "hydrogen_bonds_accepted": 0, "angle_from_the_leaving_atom": 157}, {"atoms": "Mo6–O12", "group": "O(P)", "length_ang": 2.085, "bond_order": 0.37, "charge": -1.0, "hydrogen_bonds_accepted": 0, "angle_from_the_leaving_atom": 88}, {"atoms": "Mo6–O16", "group": "OH₂", "length_ang": 2.456, "bond_order": 0.15, "charge": -0.72, "hydrogen_bonds_accepted": 1, "angle_from_the_leaving_atom": 83}]}, {"point": "saddle 2", "what": "Between the two ends of its descents, H25 moves from O15 to O5.", "unstable_mode_per_cm": "744i", "that_mode_mostly_changes": ["O5–H25", "O15–H25"], "free_energy_at_25_C_kJ_per_mol": {"ωB97M-V": 12.8, "PBE0-D3(BJ)": 5.5, "r²SCAN-D4": -10.3, "LC-ωPBE-D3(BJ)": 3.8, "ωB97M-V in C-PCM": 11.5}, "energy_without_thermal_terms_by_ωB97M-V_kJ_per_mol": -66.1, "centre": "Mo6", "centre's_charge": 1.89, "centre's_neighbours": [{"atoms": "Mo6–O5", "group": "O(Mo), which leaves", "length_ang": 2.274, "bond_order": 0.23, "charge": -0.84, "hydrogen_bonds_accepted": 1}, {"atoms": "Mo6–O7", "group": "O", "length_ang": 1.699, "bond_order": 1.77, "charge": -0.58, "hydrogen_bonds_accepted": 0, "angle_from_the_leaving_atom": 88}, {"atoms": "Mo6–O8", "group": "OH", "length_ang": 1.907, "bond_order": 0.8, "charge": -0.8, "hydrogen_bonds_accepted": 0, "angle_from_the_leaving_atom": 82}, {"atoms": "Mo6–O9", "group": "O", "length_ang": 1.711, "bond_order": 1.7, "charge": -0.59, "hydrogen_bonds_accepted": 1, "angle_from_the_leaving_atom": 166}, {"atoms": "Mo6–O14", "group": "O(P)", "length_ang": 2.014, "bond_order": 0.48, "charge": -0.95, "hydrogen_bonds_accepted": 0, "angle_from_the_leaving_atom": 79}, {"atoms": "Mo6–O17", "group": "OH₂", "length_ang": 2.346, "bond_order": 0.2, "charge": -0.75, "hydrogen_bonds_accepted": 0, "angle_from_the_leaving_atom": 82}], "other_changing_bonds": [{"atoms": "O5–H25", "length_ang": 1.213, "bond_order": 0.41}, {"atoms": "O15–H25", "length_ang": 1.2, "bond_order": 0.42}], "other_imaginary_modes_counted_as_real_per_cm": ["13i"]}, {"point": "intermediate 3", "what": "an intermediate with the bond whole, and a new group other than water on the metal", "molecules": "Mo₂H₉PO₁₃ + 4 H₂O", "free_energy_at_25_C_kJ_per_mol": {"ωB97M-V": -6.1, "PBE0-D3(BJ)": 7.3, "r²SCAN-D4": -10.8, "LC-ωPBE-D3(BJ)": -10.8, "ωB97M-V in C-PCM": -32.7}, "energy_without_thermal_terms_by_ωB97M-V_kJ_per_mol": -90.9, "centre": "Mo6", "centre's_charge": 1.89, "centre's_neighbours": [{"atoms": "Mo6–O5", "group": "OH(Mo), which leaves", "length_ang": 2.214, "bond_order": 0.27, "charge": -0.83, "hydrogen_bonds_accepted": 0}, {"atoms": "Mo6–O7", "group": "O", "length_ang": 1.705, "bond_order": 1.71, "charge": -0.59, "hydrogen_bonds_accepted": 1, "angle_from_the_leaving_atom": 93}, {"atoms": "Mo6–O8", "group": "OH", "length_ang": 1.883, "bond_order": 0.87, "charge": -0.77, "hydrogen_bonds_accepted": 0, "angle_from_the_leaving_atom": 83}, {"atoms": "Mo6–O9", "group": "O", "length_ang": 1.708, "bond_order": 1.71, "charge": -0.58, "hydrogen_bonds_accepted": 1, "angle_from_the_leaving_atom": 162}, {"atoms": "Mo6–O14", "group": "O(P)", "length_ang": 2.057, "bond_order": 0.44, "charge": -0.96, "hydrogen_bonds_accepted": 0, "angle_from_the_leaving_atom": 73}, {"atoms": "Mo6–O17", "group": "OH₂", "length_ang": 2.398, "bond_order": 0.16, "charge": -0.72, "hydrogen_bonds_accepted": 1, "angle_from_the_leaving_atom": 78}]}, {"point": "saddle 3", "what": "Between the two ends of its descents, Mo6–O5 breaks.", "unstable_mode_per_cm": "48i", "that_mode_mostly_changes": ["O5–Mo6"], "free_energy_at_25_C_kJ_per_mol": {"ωB97M-V": 14.8, "PBE0-D3(BJ)": 14.2, "r²SCAN-D4": 8.2, "LC-ωPBE-D3(BJ)": 8.6, "ωB97M-V in C-PCM": 9.8}, "energy_without_thermal_terms_by_ωB97M-V_kJ_per_mol": -58.5, "centre": "Mo6", "centre's_charge": 1.92, "centre's_neighbours": [{"atoms": "Mo6–O5", "group": "OH(Mo), which leaves", "length_ang": 3.064, "bond_order": 0.04, "charge": -0.79, "hydrogen_bonds_accepted": 0}, {"atoms": "Mo6–O7", "group": "O", "length_ang": 1.695, "bond_order": 1.8, "charge": -0.56, "hydrogen_bonds_accepted": 0, "angle_from_the_leaving_atom": 78}, {"atoms": "Mo6–O8", "group": "OH", "length_ang": 1.9, "bond_order": 0.81, "charge": -0.79, "hydrogen_bonds_accepted": 0, "angle_from_the_leaving_atom": 71}, {"atoms": "Mo6–O9", "group": "O", "length_ang": 1.698, "bond_order": 1.72, "charge": -0.59, "hydrogen_bonds_accepted": 1, "angle_from_the_leaving_atom": 177}, {"atoms": "Mo6–O14", "group": "O(P)", "length_ang": 1.944, "bond_order": 0.58, "charge": -0.93, "hydrogen_bonds_accepted": 0, "angle_from_the_leaving_atom": 72}, {"atoms": "Mo6–O17", "group": "OH₂", "length_ang": 2.33, "bond_order": 0.19, "charge": -0.74, "hydrogen_bonds_accepted": 1, "angle_from_the_leaving_atom": 87}]}, {"point": "the products' complex", "molecules": "MoH₇PO₉ + MoH₂O₄ + 4 H₂O", "free_energy_at_25_C_kJ_per_mol": {"ωB97M-V": -9.1, "PBE0-D3(BJ)": -3.4, "r²SCAN-D4": -14.6, "LC-ωPBE-D3(BJ)": -11.4, "ωB97M-V in C-PCM": -17.4}, "energy_without_thermal_terms_by_ωB97M-V_kJ_per_mol": -89.0, "centre": "Mo6", "centre's_charge": 1.89, "centre's_neighbours": [{"atoms": "Mo6–O5", "group": "OH(Mo), which leaves", "length_ang": 4.414, "bond_order": 0, "charge": -0.78, "hydrogen_bonds_accepted": 1}, {"atoms": "Mo6–O7", "group": "O", "length_ang": 1.697, "bond_order": 1.77, "charge": -0.58, "hydrogen_bonds_accepted": 0}, {"atoms": "Mo6–O8", "group": "OH", "length_ang": 1.91, "bond_order": 0.8, "charge": -0.8, "hydrogen_bonds_accepted": 0}, {"atoms": "Mo6–O9", "group": "O", "length_ang": 1.71, "bond_order": 1.7, "charge": -0.59, "hydrogen_bonds_accepted": 1}, {"atoms": "Mo6–O14", "group": "O(P)", "length_ang": 2.019, "bond_order": 0.47, "charge": -0.96, "hydrogen_bonds_accepted": 0}, {"atoms": "Mo6–O17", "group": "OH₂", "length_ang": 2.305, "bond_order": 0.21, "charge": -0.76, "hydrogen_bonds_accepted": 0}, {"atoms": "Mo6–O18", "group": "OH₂", "length_ang": 2.287, "bond_order": 0.22, "charge": -0.75, "hydrogen_bonds_accepted": 0}]}], "barrier": {"at_25_C_kJ_per_mol": {"ωB97M-V": 30.4, "PBE0-D3(BJ)": 36.8, "r²SCAN-D4": 29.7, "LC-ωPBE-D3(BJ)": 21.6, "ωB97M-V in C-PCM": 57.4}, "range_over_the_methods_kJ_per_mol": 35.8, "that_range_as_percent_of_ωB97M-V's_barrier": 118, "by_ωB97M-V_it_runs": "from intermediate 2 to saddle 3", "its_parts_by_ωB97M-V_kJ_per_mol": {"energy_in_a_vacuum": 30.7, "the_continuum": 20.5, "zero_point_energy": -16.7, "thermal_enthalpy": 0.7, "minus_T_times_entropy": -4.9}, "the_same_rise_by_the_structures'_B3LYP-D4_kJ_per_mol": 15.1}, "rates": [{"celsius": 25, "barrier_by_ωB97M-V_kJ_per_mol": 30.4, "log10_of_the_rate_per_second_with_1_mol_per_L_of_etchant": {"ωB97M-V": 7.5, "PBE0-D3(BJ)": 6.3, "r²SCAN-D4": 7.6, "LC-ωPBE-D3(BJ)": 9.0, "ωB97M-V in C-PCM": 2.7}}, {"celsius": 80, "barrier_by_ωB97M-V_kJ_per_mol": 30.4, "log10_of_the_rate_per_second_with_1_mol_per_L_of_etchant": {"ωB97M-V": 8.4, "PBE0-D3(BJ)": 7.4, "r²SCAN-D4": 8.7, "LC-ωPBE-D3(BJ)": 9.7, "ωB97M-V in C-PCM": 4.2}}, {"celsius": 160, "barrier_by_ωB97M-V_kJ_per_mol": 45.9, "log10_of_the_rate_per_second_with_1_mol_per_L_of_etchant": {"ωB97M-V": 7.4, "PBE0-D3(BJ)": 6.8, "r²SCAN-D4": 8.3, "LC-ωPBE-D3(BJ)": 8.2, "ωB97M-V in C-PCM": 5.7}}], "another_path": {"mechanism": "binding first: the metal takes a new group, beside its waters or in place of one, and the bond breaks afterwards", "points": ["the reactants' complex", "held point 1", "intermediate 1", "saddle 1", "intermediate 2", {"point": "saddle 4", "what": "Between the two ends of its descents, Mo6–O5 breaks.", "unstable_mode_per_cm": "40i", "that_mode_mostly_changes": ["O5–Mo6"], "free_energy_at_25_C_kJ_per_mol": {"ωB97M-V": 18.6, "PBE0-D3(BJ)": 8.2, "r²SCAN-D4": 1.2, "LC-ωPBE-D3(BJ)": 12.1, "ωB97M-V in C-PCM": 6.0}, "energy_without_thermal_terms_by_ωB97M-V_kJ_per_mol": -70.2, "centre": "Mo6", "centre's_charge": 1.92, "centre's_neighbours": [{"atoms": "Mo6–O5", "group": "O(Mo), which leaves", "length_ang": 3.023, "bond_order": 0.05, "charge": -0.75, "hydrogen_bonds_accepted": 1}, {"atoms": "Mo6–O7", "group": "O", "length_ang": 1.71, "bond_order": 1.7, "charge": -0.58, "hydrogen_bonds_accepted": 1, "angle_from_the_leaving_atom": 82}, {"atoms": "Mo6–O8", "group": "OH", "length_ang": 1.899, "bond_order": 0.82, "charge": -0.78, "hydrogen_bonds_accepted": 0, "angle_from_the_leaving_atom": 74}, {"atoms": "Mo6–O9", "group": "O", "length_ang": 1.693, "bond_order": 1.76, "charge": -0.57, "hydrogen_bonds_accepted": 1, "angle_from_the_leaving_atom": 172}, {"atoms": "Mo6–O14", "group": "O(P)", "length_ang": 1.94, "bond_order": 0.58, "charge": -0.92, "hydrogen_bonds_accepted": 0, "angle_from_the_leaving_atom": 69}, {"atoms": "Mo6–O17", "group": "OH₂", "length_ang": 2.278, "bond_order": 0.24, "charge": -0.77, "hydrogen_bonds_accepted": 0, "angle_from_the_leaving_atom": 84}]}, "the products' complex"], "barrier_at_25_C_kJ_per_mol": {"ωB97M-V": 34.2, "PBE0-D3(BJ)": 36.8, "r²SCAN-D4": 22.7, "LC-ωPBE-D3(BJ)": 25.0, "ωB97M-V in C-PCM": 51.9}}, "net_reaction": {"about": "That bond's reaction with the neutral reagent, between separate molecules in the continuum with no explicit water, each at 1 mol/L but for water, which is pure. Against eight measured equilibria, ωB97M-V's net reactions are 28 kJ/mol (109%) too favourable for the four in which HF replaces a borate's OH, and 6 (47%) off on average for the rest.", "smiles": "O=P(O)(O)O + [O]=[Mo](=[O])([OH])[O][Mo](=[O])(=[O])[OH] >> O=P(O)(O)[O][Mo](=[O])(=[O])[OH] + [O]=[Mo](=[O])([OH])[OH]", "free_energy_at_25_C_kJ_per_mol": {"ωB97M-V": 11.1, "PBE0-D3(BJ)": 13.2, "r²SCAN-D4": 13.8, "LC-ωPBE-D3(BJ)": 11.1, "CCSD(T)": 18.6, "ωB97M-V in C-PCM": 16.7}, "energy_without_thermal_terms_by_ωB97M-V_kJ_per_mol": 11.8}, "other_saddles_or_held_points": {"about": "These are the structures' own B3LYP-D4 energies, with no thermal terms, above the reactants' complex. None is on the paths above.", "list": [{"between": ["the reactants' complex", "intermediate 2"], "is_a_saddle": true, "energy_kJ_per_mol": 32.0, "changing_bonds_ang": ["Mo–O 3.44"]}, {"between": ["intermediate 2", "a side reaction's product"], "is_a_saddle": true, "energy_kJ_per_mol": 36.3, "changing_bonds_ang": ["Mo–O 2.65", "O–H 1.16", "O–H 1.26"]}]}, "starts_in_the_search": 9333, "series": ["MO₂(OH)–OMO₂OH, in which what changes is the element M", "MoO₂(OH)–OMoO₂OH with each etchant"], "structures_ang": {"the separate cluster": ["O 0.013 0.832 -2.370", "Mo 0.244 -0.690 -1.662", "O 1.974 -1.318 -1.981", "O -0.847 -1.778 -2.377", "O -0.124 -0.597 0.179", "Mo -0.273 0.577 1.640", "O 0.750 1.913 1.423", "O 0.221 -0.248 3.037", "O -2.016 1.222 1.820", "H 2.702 -0.685 -2.125", "H -2.645 0.774 2.417"], "the reactants' complex": ["O 2.755 0.978 2.764", "Mo 2.707 -0.066 1.388", "O 4.305 -0.563 1.001", "O 2.008 0.821 0.006", "O 1.641 -1.573 1.755", "Mo -0.063 -2.117 2.379", "O -0.868 -3.059 1.166", "O -1.065 -0.723 2.785", "O 0.144 -3.088 3.784", "O -1.693 1.146 -0.690", "P -1.138 0.236 -1.758", "O -2.153 -0.871 -2.190", "O -0.798 1.033 -3.038", "O 0.129 -0.555 -1.276", "O 0.039 1.787 3.102", "O 3.281 0.912 -2.432", "O 1.339 0.597 -4.253", "O -3.067 -2.233 -0.139", "O -2.960 -0.016 1.220", "O 0.098 2.463 0.676", "H 0.839 -0.025 -0.807", "H -2.224 -0.263 1.894", "H -0.671 2.032 0.179", "H -2.534 -1.438 -1.445", "H 0.095 0.807 -3.554", "H 0.994 1.589 3.208", "H -0.389 0.899 3.094", "H 2.865 0.923 -1.537", "H 3.744 1.760 -2.508", "H 2.086 0.703 -3.596", "H 1.403 -0.313 -4.581", "H -3.781 -2.885 -0.219", "H -2.299 -2.682 0.303", "H -3.190 -0.888 0.762", "H -2.490 0.522 0.487", "H 0.906 1.931 0.374", "H 0.004 2.221 1.695"], "held point 1": ["O -0.798 2.193 -3.775", "Mo -1.117 1.415 -2.280", "O -0.698 2.496 -1.003", "O -2.904 0.989 -2.186", "O -0.107 -0.094 -2.198", "Mo 1.020 -1.532 -1.456", "O -0.221 -2.643 -1.102", "O 1.734 -2.109 -2.888", "O 2.333 -1.969 -0.190", "O -0.329 1.939 1.544", "P 0.706 0.756 1.537", "O 0.159 -0.323 0.520", "O 2.041 1.251 0.900", "O 0.878 0.239 2.919", "O 1.768 -2.386 2.380", "O 2.445 0.407 -1.521", "O -1.449 -1.047 3.796", "O -2.087 -1.245 1.213", "O 2.182 2.096 -3.550", "O -3.894 0.515 0.129", "H -3.334 0.798 -1.267", "H 2.105 -2.117 0.777", "H -0.545 2.256 0.619", "H -0.774 -0.720 0.761", "H 2.209 1.006 -0.069", "H 2.562 -2.641 2.873", "H 1.509 -1.509 2.740", "H 2.307 1.055 -2.277", "H 3.380 0.145 -1.553", "H -0.618 -0.550 3.621", "H -2.005 -0.441 4.310", "H -2.191 -2.174 0.952", "H -1.976 -1.238 2.208", "H 1.254 2.257 -3.806", "H 2.533 2.972 -3.325", "H -3.304 -0.154 0.556", "H -4.771 0.104 0.091"], "intermediate 1": ["O -0.798 2.193 -3.775", "Mo -1.117 1.415 -2.280", "O -0.698 2.496 -1.003", "O -2.904 0.989 -2.186", "O -0.107 -0.094 -2.198", "Mo 1.020 -1.532 -1.456", "O -0.221 -2.643 -1.102", "O 1.734 -2.109 -2.888", "O 2.333 -1.969 -0.190", "O -0.329 1.939 1.544", "P 0.706 0.756 1.537", "O 0.159 -0.323 0.520", "O 2.041 1.251 0.900", "O 0.878 0.239 2.919", "O 1.768 -2.386 2.380", "O 2.445 0.407 -1.521", "O -1.449 -1.047 3.796", "O -2.087 -1.245 1.213", "O 2.182 2.096 -3.550", "O -3.894 0.515 0.129", "H -3.334 0.798 -1.267", "H 2.105 -2.117 0.777", "H -0.545 2.256 0.619", "H -0.774 -0.720 0.761", "H 2.209 1.006 -0.069", "H 2.562 -2.641 2.873", "H 1.509 -1.509 2.740", "H 2.307 1.055 -2.277", "H 3.380 0.145 -1.553", "H -0.618 -0.550 3.621", "H -2.005 -0.441 4.310", "H -2.191 -2.174 0.952", "H -1.976 -1.238 2.208", "H 1.254 2.257 -3.806", "H 2.533 2.972 -3.325", "H -3.304 -0.154 0.556", "H -4.771 0.104 0.091"], "saddle 1": ["O -3.531 1.360 -1.752", "Mo -2.315 0.972 -0.628", "O -1.868 2.544 0.458", "O -3.131 0.134 0.622", "O -1.278 -0.382 -1.368", "Mo -0.062 -1.793 -0.818", "O -1.038 -2.524 0.378", "O -0.139 -2.847 -2.150", "O 1.665 -2.118 -0.144", "O 0.606 2.603 1.329", "P 1.343 1.240 1.053", "O 0.227 0.156 0.838", "O 2.077 1.371 -0.328", "O 2.285 0.942 2.164", "O 2.248 -1.769 2.458", "O 1.311 -0.333 -2.150", "O -0.290 -2.705 3.129", "O -1.263 -0.240 2.730", "O -0.762 2.201 -1.806", "O -0.062 0.915 -4.086", "H -2.121 -0.294 2.264", "H 1.882 -1.998 0.824", "H -0.325 2.653 0.940", "H -0.430 -0.017 1.717", "H 1.776 0.758 -1.069", "H 3.092 -2.141 2.755", "H 2.354 -0.784 2.479", "H 0.849 0.076 -2.931", "H 2.098 -0.786 -2.492", "H -0.578 -2.936 2.225", "H 0.648 -2.430 3.004", "H -1.023 -1.167 3.011", "H -2.380 2.603 1.283", "H -0.972 3.140 -1.920", "H -0.550 1.836 -2.700", "H 0.417 1.361 -4.803", "H -0.762 0.399 -4.518"], "intermediate 2": ["O -3.682 1.707 -0.283", "Mo -2.403 2.281 0.707", "O -0.303 2.920 1.586", "O -3.076 2.464 2.260", "O -1.506 0.581 0.929", "Mo -0.548 -0.911 1.430", "O -0.356 -0.726 3.111", "O -1.711 -2.162 1.284", "O 0.948 -2.492 1.255", "O 1.792 0.024 -1.484", "P 1.958 0.852 -0.146", "O 1.198 0.128 0.961", "O 3.500 0.779 0.191", "O 1.549 2.284 -0.321", "O -2.389 4.158 0.258", "O -0.398 -1.252 -0.998", "O 3.632 -1.796 0.996", "O 0.141 -3.945 -0.868", "O -1.073 2.329 -1.228", "O -2.351 0.080 -2.242", "H -0.282 3.878 1.739", "H 1.888 -2.204 1.134", "H 0.946 -0.527 -1.454", "H 4.052 -1.927 1.862", "H 3.743 -0.143 0.484", "H -2.042 4.359 -0.627", "H 0.743 -3.147 0.537", "H -1.181 -0.871 -1.476", "H -0.363 -2.219 -1.174", "H -0.553 -4.604 -0.704", "H 4.096 -2.406 0.399", "H 0.777 -4.380 -1.457", "H 0.449 2.738 0.966", "H -1.278 1.542 -1.778", "H -0.103 2.322 -1.052", "H -3.078 0.440 -1.697", "H -2.736 -0.153 -3.100"], "saddle 2": ["O 2.638 -2.435 -0.229", "Mo 1.515 -1.130 -0.376", "O 2.377 0.402 -0.336", "O 0.665 -1.261 -1.909", "O 0.339 -1.164 1.066", "Mo -1.181 0.313 1.888", "O -2.162 -1.013 2.295", "O 0.030 0.342 3.362", "O -2.120 1.692 2.268", "O -0.753 2.333 -1.323", "P -1.705 1.164 -1.359", "O -3.185 1.606 -1.608", "O -1.436 0.194 -2.565", "O -1.638 0.321 -0.073", "O 0.512 -2.944 2.687", "O 1.716 0.296 -3.995", "O 0.394 1.867 1.109", "O 1.652 2.087 -2.171", "O 2.444 -4.391 1.714", "O -4.105 2.744 0.525", "H -0.642 -0.400 -2.391", "H -0.317 -3.452 2.701", "H 0.673 2.230 -1.903", "H 0.432 -0.501 3.632", "H 0.420 -2.072 1.868", "H 1.247 -3.572 2.377", "H -3.593 2.099 -0.810", "H 1.060 0.386 -4.705", "H 1.375 -0.418 -3.411", "H 1.236 1.455 0.826", "H 0.041 2.265 0.278", "H 1.656 1.459 -2.988", "H 2.028 1.508 -1.425", "H 2.663 -3.765 0.986", "H 3.232 -4.417 2.278", "H -3.462 2.462 1.212", "H -4.045 3.712 0.504"], "intermediate 3": ["O 3.797 -1.828 0.251", "Mo 2.373 -1.165 -0.380", "O 2.883 0.000 -1.533", "O 1.688 -2.497 -1.503", "O 1.775 0.144 0.983", "Mo -0.100 1.294 0.734", "O 0.689 2.558 -0.094", "O 0.189 1.717 2.546", "O -1.755 1.691 0.582", "O -0.652 1.029 -2.974", "P -0.804 -0.284 -2.137", "O -2.345 -0.395 -1.862", "O -0.325 -1.523 -2.817", "O -0.030 -0.088 -0.787", "O -2.951 -1.772 0.520", "O 1.628 2.158 -2.713", "O -0.869 -0.733 1.759", "O 1.107 -2.393 1.126", "O 2.258 0.251 3.593", "O -3.650 1.748 -1.386", "H 0.910 -2.217 -2.083", "H -2.861 -1.351 -0.361", "H 0.739 -3.199 0.732", "H 0.926 1.315 3.067", "H 2.075 0.016 1.921", "H -3.809 -1.474 0.860", "H -2.869 0.481 -1.730", "H 2.181 1.400 -2.417", "H 1.426 2.616 -1.873", "H -1.070 -0.612 2.701", "H -1.698 -1.112 1.336", "H 0.331 -1.857 1.444", "H 3.091 0.635 3.911", "H 2.059 -0.486 4.193", "H 0.271 1.485 -2.926", "H -3.085 2.010 -0.627", "H -3.521 2.438 -2.056"], "saddle 3": ["O 0.457 -4.958 -1.969", "Mo 0.327 -3.262 -1.800", "O 1.623 -2.505 -2.628", "O -1.294 -2.750 -2.527", "O 0.436 -2.813 -0.010", "Mo -1.539 -0.725 1.051", "O -2.588 -1.911 0.447", "O -0.796 -1.670 2.522", "O -2.566 0.469 1.686", "O 0.195 1.546 -2.232", "P -1.102 0.692 -1.970", "O -2.243 1.728 -1.750", "O -1.434 -0.240 -3.086", "O -0.829 -0.061 -0.632", "O 2.233 -1.214 0.840", "O 0.617 2.844 0.284", "O 0.324 0.532 1.668", "O 0.359 1.057 4.294", "O 2.324 0.190 -2.673", "O -2.117 3.058 0.426", "H -1.395 -1.767 -2.783", "H 2.713 -0.826 0.091", "H 1.051 1.002 -2.406", "H -0.940 -2.631 2.533", "H 1.188 -2.186 0.317", "H 1.638 -0.495 1.171", "H -2.206 2.294 -0.886", "H 1.349 3.458 0.445", "H 0.678 2.573 -0.655", "H 0.445 1.395 1.193", "H 0.371 0.725 2.645", "H -0.124 0.350 4.752", "H 1.246 1.042 4.689", "H 2.983 0.321 -1.973", "H 2.103 -0.768 -2.647", "H -2.350 2.361 1.068", "H -1.138 3.146 0.504"], "the products' complex": ["O 4.245 -1.881 -1.308", "Mo 2.965 -0.858 -0.835", "O 3.554 0.735 -0.601", "O 1.685 -0.905 -2.164", "O 2.223 -1.449 0.766", "Mo -1.641 0.575 1.439", "O -1.501 2.242 1.729", "O -1.720 -0.151 3.204", "O -3.276 0.355 0.988", "O -0.124 2.983 -0.959", "P -0.662 1.637 -1.577", "O -2.028 2.025 -2.232", "O 0.244 1.085 -2.636", "O -0.885 0.627 -0.432", "O 1.250 -3.837 0.769", "O 1.883 2.541 0.671", "O 0.612 0.473 1.918", "O -1.201 -1.624 0.995", "O -0.261 -2.728 -1.259", "O -4.025 2.514 -0.659", "H 1.093 -0.066 -2.363", "H 0.686 -3.691 -0.025", "H -0.878 -1.944 0.110", "H -0.946 0.006 3.770", "H 1.885 -4.527 0.517", "H 0.374 -2.144 -1.727", "H -2.806 2.244 -1.611", "H 2.330 3.279 1.114", "H 2.580 2.025 0.207", "H 1.111 -0.296 1.555", "H 1.082 1.267 1.564", "H -0.682 -2.100 1.662", "H 1.911 -2.423 0.831", "H -0.881 -3.052 -1.930", "H 0.667 2.876 -0.343", "H -4.875 2.422 -1.118", "H -3.987 1.763 -0.029"], "saddle 4": ["O -1.398 -3.644 -1.527", "Mo 0.378 -3.026 -1.394", "O 1.454 -4.321 -1.746", "O 0.671 -1.723 -2.556", "O 0.652 -2.455 0.228", "Mo -1.734 -0.960 1.329", "O -2.580 -2.185 0.488", "O -1.121 -2.081 2.735", "O -2.937 0.058 1.950", "O 0.226 2.028 -0.922", "P -0.902 1.094 -1.265", "O -2.274 1.828 -1.372", "O -0.745 0.416 -2.662", "O -1.009 -0.047 -0.221", "O 2.189 -0.621 1.364", "O -0.308 2.915 1.615", "O -0.145 0.320 2.340", "O 2.571 1.060 -0.556", "O 3.022 -0.379 -2.606", "O -2.968 2.804 0.900", "H -0.178 -0.434 -2.654", "H 0.774 0.036 2.105", "H 1.643 1.468 -0.698", "H -0.642 -1.630 3.452", "H 1.722 -1.402 0.962", "H 2.938 -0.966 1.874", "H -2.589 2.265 -0.492", "H 0.246 3.595 2.026", "H 0.028 2.785 0.697", "H -0.196 1.290 2.125", "H -2.004 -3.219 -0.873", "H 2.784 0.505 -1.404", "H 2.483 0.400 0.216", "H 2.187 -0.909 -2.679", "H 3.077 0.137 -3.425", "H -2.077 3.004 1.272", "H -3.238 1.995 1.372"]}, "run_times": ["search by a learned potential (OrbMol-v2) plus a model of solvation (37 atoms): 849 s on 32 vCPUs (AMD EPYC).", "convergence of saddles, with the descents to their ends, by B3LYP-D4 in C-PCM water, in PySCF, 14 runs (37 atoms): 1,136 to 5,191 s each on 16 vCPUs (AMD EPYC, Intel Xeon).", "relaxation of the lowest candidates by B3LYP-D4 in C-PCM water, in PySCF, 20 runs (37 atoms): 257 to 1,910 s each on 16 vCPUs (AMD EPYC, Intel Xeon).", "search by a learned potential (OrbMol-v2) plus a model of solvation, 8 runs (11 to 37 atoms): 102 to 2,740 s each on 16 vCPUs (AMD EPYC).", "vibrations by B3LYP-D4 in C-PCM water, in PySCF, 26 runs (37 atoms): 1,470 to 3,060 s each on 32 vCPUs (AMD EPYC, Intel Xeon).", "def2-TZVPD single points in PySCF, in four functionals in SMD water, and in ωB97M-V also in C-PCM and a vacuum, 26 runs (37 atoms): 1,128 to 2,134 s each on 16 vCPUs (AMD EPYC, Intel Xeon).", "relaxed scan of a bond by B3LYP-D4 in C-PCM water, in PySCF (37 atoms): 1,722 s on 16 vCPUs (AMD EPYC).", "relaxation of the lowest candidates by B3LYP-D4 in C-PCM water, in PySCF, 4 runs (11 to 26 atoms): 303 to 778 s each on 8 vCPUs (AMD EPYC, Intel Xeon).", "vibrations by B3LYP-D4 in C-PCM water, in PySCF, 4 runs (11 to 26 atoms): 150 to 778 s each on 16 vCPUs (AMD EPYC, Intel Xeon).", "def2-TZVPD single points in PySCF, in four functionals in SMD water, and in ωB97M-V also in C-PCM and a vacuum, 6 runs (7 to 26 atoms): 109 to 909 s each on 4 vCPUs (AMD EPYC, Intel Xeon).", "search by a learned potential (OrbMol-v2) plus a model of solvation, 2 runs (7 to 8 atoms): 157 to 161 s each on 4 vCPUs (AMD EPYC).", "relaxation of the lowest candidates by B3LYP-D4 in C-PCM water, in PySCF, 2 runs (7 to 8 atoms): 66 to 100 s each on 4 vCPUs (AMD EPYC).", "vibrations by B3LYP-D4 in C-PCM water, in PySCF, 2 runs (7 to 8 atoms): 68 to 79 s each on 4 vCPUs (AMD EPYC)."]}